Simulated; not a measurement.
{"formula": "Na2IrO3", "space_group": "C2/m", "property": "the electronic and static permittivities, Born charges and optical vibrations at Γ", "method": {"name": "the dielectric response, starting from the crystal as relaxed in HSE06", "program": "our DFT code", "run_in": "HSE06", "as_run": ["Our DFT code calculated the response to a field and the vibrations at Γ by perturbation theory in HSE06, for the relaxed crystal, in its magnetic order and averaged over that order's domains. The force constants come from a coarser k-mesh than usual, on which soft polar vibrations come out too soft."], "by_quantity": ["birefringence: HSE06, of the electrons alone, at long wavelengths; in size", "refractive index: HSE06, of the electrons alone, at long wavelengths"], "in_general": "Perturbation theory gives the electronic permittivity and, except in most magnets, the Born charges. Where it can't take the ground state's functional, another stands in. Harmonic vibrations give the ions' part. Against measurements, r²SCAN's electronic permittivity was typically 5% off (HSE06's 2%), at worst 31% high or 66% low, and the top frequency 3%. Across 120 crystals, r²SCAN's static permittivity was typically 4% off below 20, and 21% above. Our DFT code gives the electrons' response and force constants. A repeat uses VASP. Our own scripts take slopes where runs give only forces or Berry phases, impose symmetry and sum rules, find the modes, and apply Gonze and Lee's formulas."}, "caution": "Some of these results are doubtful; see the notes after them.", "values": {"electronic_permittivity": 5.24, "static_permittivity": 10.9, "refractive_index": 2.29, "birefringence": 0.785, "lowest_optical_vibration_at_Γ_in_cm⁻¹": 120, "highest_vibration_at_Γ_without_the_longitudinal_shift_in_cm⁻¹": 591, "highest_vibration_at_Γ_with_the_longitudinal_shift_in_cm⁻¹": 623}, "structure": {"cell": {"a": 5.45, "b": 9.392, "c": 5.589, "beta": 109.33}, "sites": [["Na", "2a", 0, 0, 0], ["Na", "2d", 0, 0.5, 0.5], ["Na", "4g", 0, 0.3405, 0], ["Ir", "4h", 0, 0.1677, 0.5], ["O", "4i", 0.2028, 0, 0.7051], ["O", "8j", 0.2482, 0.1849, 0.2964]], "relaxed_in": "HSE06", "starting_structure": "a calculated one from the Materials Project"}, "notes_on_the_results": {"notes": ["Our DFT code calculated the response to a field and the vibrations at Γ by perturbation theory in HSE06, for the relaxed crystal, in its magnetic order and averaged over that order's domains. The force constants come from a coarser k-mesh than usual, on which soft polar vibrations come out too soft.", "Electronic permittivity ε∞, with the ions held: 5.89 along b, and from 3.21 to 6.64 in the plane of a and c, with a mean of 5.24. Well below the gap and above the vibrations, the mean gives a refractive index of 2.290, and the birefringence is 0.785.", "Born charges in e, as means over directions: Na1 +1.21 (principal values +0.84, +1.27 and +1.53), Na2 +0.97 (principal values +0.49, +1.18 and +1.24), Na3 +1.18 (principal values +0.89, +1.10 and +1.54), Ir +3.35 (principal values +1.57, +4.17 and +4.32), O1 −1.93 (principal values −3.09, −1.86 and −0.84), O2 −1.85 (principal values −2.94, −1.78 and −0.82).", "Static permittivity, with the ions free and the cell held: 11.5 along b, and from 8.02 to 13.2 in the plane of a and c, with a mean of 10.9. Of the 5.66 that the ions add to the mean, 0.94 comes from the vibration at 120 cm⁻¹ (kinetic energy 88% Na), 0.87 from that at 153 cm⁻¹ (80% Na and 11% Ir) and 0.77 from that at 466 cm⁻¹ (89% O and 11% Ir). The polar vibrations' mean frequency, weighted by what each adds and taken over inverse squares, is 194 cm⁻¹.", "Optical vibrations at Γ, without the longitudinal shift, run from 120 to 591 cm⁻¹, and number 33. The lowest one's kinetic energy is 88% Na, and the highest one's 100% O. With the field that a long polar wave brings, the highest frequency in any direction is 623 cm⁻¹, and that vibration's kinetic energy is 87% O and 10% Ir."]}, "run_times": {"this_calculation": ["Our DFT code, HSE06 DFPT Γ-point phonons with their ground state (24 atoms, 18 k-points, spin-polarised): 2.1 h on 32 vCPUs (AMD EPYC).", "Our DFT code, HSE06 single point (24 atoms, 32 k-points, spin-polarised): 61 s on 16 vCPUs (AMD EPYC).", "Our DFT code, HSE06 DFPT permittivity and Born charges with their ground state (24 atoms, 32 k-points, spin-polarised): 76 min on 32 vCPUs (AMD EPYC).", "Together these used 107 vCPU-hours."]}}